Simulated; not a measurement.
{"material": "amorphous Ti₀.₆Zr₀.₄O₂ on InGaAs₂", "family": "amorphous insulators on silicon, germanium and other cubic channels", "design": {"channel": "InGaAs2", "host": "Ti", "guest": "Zr", "share": 0.4, "nitrogen": 0}, "what": "one periodic stack of amorphous Ti₀.₆Zr₀.₄O₂ and InGaAs₂(001), with two interfaces", "formula": "Ga24In24Ti28Zr19As40O106", "method": "A stack is periodic, with two abrupt interfaces on InGaAs₂(001), and has no native oxide, interlayer, hydrogen or fixed charge. Both of the channel's faces end in Ga and In. The insulator has just enough extra anions to take the electrons of the faces' cut bonds. The channel is an unstrained, ordered cell of eight atoms, and not a random alloy. The insulator was melted and quenched between the faces by the learned potential PET-MAD, with every mass set to 25 u, under restraints that keep the channel whole, its back bonds free of anions, the anions apart and the film unpolarised. Then r²SCAN relaxed it for up to about eight steps at one k-point, with the channel's inner planes held, and lined up the two sides by the potentials at their atoms. The insulator's edges are medians over 6 cells of the glass alone, which PET-MAD quenched and r²SCAN relaxed. They are from PBE0 with 1/ε∞ of exact exchange, in one snapshot of PET-MAD's zero-point and 300 K vibrations. The channel's edges are HSE06's at r²SCAN's lattice, with the valence edge raised as spin–orbit coupling raises r²SCAN's. The code is our DFT code, but for the channel's lattice and spin–orbit shift and the glass's ε∞, which are VASP's.", "check_against_measurements": {"summary": "This method failed its check, against internal photoemission from one group on 12 channels and photoemission from seven groups on silicon. Between channels, a change in the insulator's conduction edge over the channel's valence edge was 0.68 eV off (root mean square), where 0.5 was allowed and predicting no change gives 0.70. A change of insulator was 0.69 eV off for electrons, against 0.64, and 0.87 for holes, against 0.92. Without silica, both were about twice as far off as predicting no change. Against internal photoemission, the conduction edges of insulators other than silica lay 0.5 eV too low on silicon, on average, and 0.5 eV too high on germanium. Barriers for holes were 0.7 eV too high on average, and Al₂O₃'s and HfO₂'s on silicon 0.9 to 2.3 eV too high. Nine of the alloy channels weren't compared, SiGe among them. The channel's gap, which the barrier for electrons subtracts, is unchecked, as are the density, the permittivity and the bonds.", "properties": {}}, "caveats": ["The potential feels no long-range field, and it sets where the ions near the interface end up, and so the interface's dipole. Melting eight pairs again in r²SCAN moved their mean barriers by up to 0.7 eV, and the standard errors leave that out.", "A stack has a gap if r²SCAN gives it over 0.3 eV at its one k-point. The others are averaged in, and the mean is unsound if they are the majority.", "By our own rule, a cell is partly crystallised if its cations' strongest Bragg peak is over half a perfect crystal's. Glassy ones have 0.15 to 0.4 of it, and some lie between.", "The hybrid's gaps of these glasses can miss those of real films by about 2 eV either way. Silica's is 9.9 eV against a measured 8.9 (Afanas'ev and Stesmans, 2000)."], "this_stack": {"electron_barrier_ev": 1.887, "hole_barrier_ev": 2.561, "r2scan_gap_at_one_k_point_ev": 1.513}, "mean_of_all_stacks": {"electron_barrier_ev": 1.764, "hole_barrier_ev": 2.683, "percent_with_a_gap": 100.0}, "partly_crystallised": false, "strongest_bragg_peak_of_the_cations": 0.191, "mean_atom_of_the_channel_faces": {"bonds_to_insulator_anions": 2.188, "bonds_to_insulator_cations": 0.125, "bonds_along_the_face": 0.0, "share_with_under_four_bonds": 0.0}, "largest_force_left_ev_angstrom": 0.106, "quench_ps": 13.8, "structure_from_learned_potential": {"lattice_angstrom": [[11.782, 0.0, 0.0], [0.0, 11.782, 0.0], [0.0, 0.0, 32.04]], "sites_fractional": [["Ga", 0.9867, 0.9815, 0.4578], ["In", 0.2694, 0.2914, 0.468], ["Ga", 0.9923, 0.4988, 0.4504], ["In", 0.2226, 0.7156, 0.4632], ["Ga", 0.5239, 0.0466, 0.4621], ["In", 0.7805, 0.2621, 0.4669], ["Ga", 0.4893, 0.4933, 0.4613], ["In", 0.7696, 0.771, 0.4583], ["As", 0.1204, 0.372, 0.4123], ["As", 0.3811, 0.1411, 0.4175], ["As", 0.114, 0.8632, 0.4143], ["As", 0.3824, 0.6258, 0.4158], ["As", 0.6222, 0.3733, 0.4197], ["As", 0.8895, 0.1283, 0.4149], ["As", 0.6082, 0.8829, 0.4182], ["As", 0.8755, 0.6287, 0.4093], ["Ga", 0.0027, 0.2475, 0.3675], ["In", 0.2512, 0.0012, 0.3711], ["Ga", 0.0009, 0.7497, 0.366], ["In", 0.252, 0.5013, 0.3673], ["Ga", 0.5031, 0.2521, 0.3699], ["In", 0.7485, 0.0017, 0.3698], ["Ga", 0.4996, 0.7549, 0.3697], ["In", 0.7414, 0.4951, 0.3677], ["As", 0.1151, 0.125, 0.3217], ["As", 0.385, 0.375, 0.3217], ["As", 0.1151, 0.625, 0.3217], ["As", 0.385, 0.875, 0.3217], ["As", 0.6151, 0.125, 0.3217], ["As", 0.885, 0.375, 0.3217], ["As", 0.6151, 0.625, 0.3217], ["As", 0.885, 0.875, 0.3217], ["Ga", 0.0, 0.0, 0.2758], ["In", 0.25, 0.25, 0.2758], ["Ga", 0.0, 0.5, 0.2758], ["In", 0.25, 0.75, 0.2758], ["Ga", 0.5, 0.0, 0.2758], ["In", 0.75, 0.25, 0.2758], ["Ga", 0.5, 0.5, 0.2758], ["In", 0.75, 0.75, 0.2758], ["As", 0.1151, 0.375, 0.2298], ["As", 0.385, 0.125, 0.2298], ["As", 0.1151, 0.875, 0.2298], ["As", 0.385, 0.625, 0.2298], ["As", 0.6151, 0.375, 0.2298], ["As", 0.885, 0.125, 0.2298], ["As", 0.6151, 0.875, 0.2298], ["As", 0.885, 0.625, 0.2298], ["Ga", 0.0, 0.25, 0.1839], ["In", 0.25, 0.0, 0.1839], ["Ga", 0.0, 0.75, 0.1839], ["In", 0.25, 0.5, 0.1839], ["Ga", 0.5, 0.25, 0.1839], ["In", 0.75, 0.0, 0.1839], ["Ga", 0.5, 0.75, 0.1839], ["In", 0.75, 0.5, 0.1839], ["As", 0.1151, 0.125, 0.1379], ["As", 0.385, 0.375, 0.1379], ["As", 0.1151, 0.625, 0.1379], ["As", 0.385, 0.875, 0.1379], ["As", 0.6151, 0.125, 0.1379], ["As", 0.885, 0.375, 0.1379], ["As", 0.6151, 0.625, 0.1379], ["As", 0.885, 0.875, 0.1379], ["Ga", 0.9973, 0.0045, 0.0892], ["In", 0.2483, 0.2493, 0.0912], ["Ga", 0.0021, 0.5032, 0.0938], ["In", 0.2457, 0.7526, 0.0908], ["Ga", 0.4983, 0.0013, 0.0925], ["In", 0.7497, 0.2494, 0.0927], ["Ga", 0.4995, 0.5015, 0.093], ["In", 0.7492, 0.7546, 0.0921], ["As", 0.1172, 0.3849, 0.047], ["As", 0.384, 0.1229, 0.0458], ["As", 0.1164, 0.8818, 0.0431], ["As", 0.3866, 0.6246, 0.0462], ["As", 0.6081, 0.3707, 0.0477], ["As", 0.8797, 0.1382, 0.0407], ["As", 0.621, 0.8875, 0.0455], ["As", 0.893, 0.6324, 0.05], ["Ga", 0.9804, 0.2944, 0.0], ["In", 0.2698, 0.9861, 0.9974], ["Ga", 0.0124, 0.7426, 0.9998], ["In", 0.2789, 0.4732, 0.0011], ["Ga", 0.4958, 0.2464, 0.9989], ["In", 0.7076, 0.0518, 0.9979], ["Ga", 0.4896, 0.7692, 0.006], ["In", 0.762, 0.4911, 0.0137], ["O", 0.5138, 0.2631, 0.8958], ["O", 0.621, 0.3083, 0.7558], ["O", 0.3791, 0.4125, 0.4912], ["Ti", 0.9951, 0.4103, 0.7708], ["Ti", 0.8564, 0.8772, 0.7375], ["O", 0.4752, 0.7261, 0.749], ["Ti", 0.6776, 0.4468, 0.7827], ["Ti", 0.1993, 0.9102, 0.8184], ["O", 0.9086, 0.0288, 0.7325], ["Ti", 0.6132, 0.0687, 0.629], ["O", 0.3545, 0.8542, 0.6845], ["Zr", 0.3584, 0.0745, 0.5604], ["O", 0.6946, 0.6059, 0.7945], ["O", 0.3325, 0.571, 0.5588], ["Ti", 0.3345, 0.0804, 0.873], ["Zr", 0.1265, 0.1304, 0.6431], ["O", 0.0175, 0.5174, 0.5548], ["O", 0.1921, 0.5952, 0.8622], ["Zr", 0.9753, 0.0015, 0.8453], ["O", 0.9917, 0.0033, 0.914], ["O", 0.1391, 0.1184, 0.5799], ["O", 0.8697, 0.8767, 0.8715], ["O", 0.2778, 0.2111, 0.9021], ["Ti", 0.6166, 0.6206, 0.9201], ["O", 0.7783, 0.2244, 0.6997], ["O", 0.4902, 0.0472, 0.5202], ["O", 0.2598, 0.4922, 0.9365], ["O", 0.9084, 0.82, 0.9672], ["Ti", 0.0328, 0.6584, 0.5339], ["Zr", 0.2679, 0.5066, 0.8082], ["Zr", 0.406, 0.8364, 0.9146], ["O", 0.4981, 0.7464, 0.8751], ["O", 0.4933, 0.1372, 0.5939], ["O", 0.5276, 0.7133, 0.9535], ["Ti", 0.0524, 0.6547, 0.735], ["Zr", 0.8753, 0.5019, 0.9192], ["O", 0.0722, 0.0014, 0.7901], ["O", 0.7357, 0.0267, 0.6656], ["O", 0.4631, 0.0214, 0.9029], ["O", 0.9393, 0.0954, 0.6294], ["O", 0.3225, 0.5531, 0.7432], ["O", 0.811, 0.9009, 0.7927], ["Zr", 0.2756, 0.8934, 0.6331], ["O", 0.6616, 0.9636, 0.8567], ["Ti", 0.866, 0.1117, 0.6843], ["Ti", 0.0486, 0.1286, 0.7536], ["O", 0.8692, 0.9051, 0.4851], ["O", 0.8886, 0.4075, 0.9758], ["O", 0.671, 0.0584, 0.7513], ["O", 0.3287, 0.9137, 0.5721], ["O", 0.0816, 0.6024, 0.4794], ["O", 0.821, 0.3907, 0.7957], ["O", 0.1824, 0.0354, 0.8565], ["O", 0.1529, 0.3915, 0.7522], ["Zr", 0.3925, 0.2354, 0.6449], ["O", 0.5511, 0.1745, 0.6694], ["O", 0.4931, 0.7194, 0.582], ["O", 0.5483, 0.5632, 0.5098], ["O", 0.0026, 0.6102, 0.902], ["Ti", 0.1762, 0.6204, 0.9212], ["Zr", 0.8793, 0.2732, 0.8452], ["O", 0.3522, 0.3186, 0.5944], ["Ti", 0.4815, 0.2385, 0.7933], ["Zr", 0.7475, 0.7748, 0.8383], ["Ti", 0.1145, 0.147, 0.5252], ["O", 0.8824, 0.8668, 0.6716], ["O", 0.7891, 0.8367, 0.598], ["O", 0.0991, 0.0238, 0.4935], ["Ti", 0.2628, 0.2974, 0.7339], ["O", 0.256, 0.7381, 0.6119], ["Ti", 0.6222, 0.3785, 0.8786], ["O", 0.3681, 0.3514, 0.7752], ["O", 0.4218, 0.6081, 0.6749], ["O", 0.7438, 0.011, 0.9348], ["O", 0.9592, 0.1867, 0.5192], ["O", 0.1363, 0.6373, 0.7823], ["Ti", 0.5171, 0.6239, 0.6278], ["Zr", 0.6153, 0.1079, 0.895], ["O", 0.3057, 0.08, 0.6311], ["O", 0.6438, 0.6792, 0.6506], ["O", 0.5224, 0.482, 0.908], ["O", 0.1103, 0.6458, 0.974], ["O", 0.2871, 0.8302, 0.7777], ["O", 0.4705, 0.1617, 0.7479], ["Zr", 0.4309, 0.429, 0.556], ["O", 0.1832, 0.7357, 0.5271], ["Ti", 0.6252, 0.6918, 0.7527], ["Ti", 0.7022, 0.0369, 0.8082], ["O", 0.8378, 0.1019, 0.8269], ["O", 0.3839, 0.1489, 0.8284], ["Zr", 0.0378, 0.6484, 0.8385], ["O", 0.0326, 0.4704, 0.8184], ["Ti", 0.8482, 0.8384, 0.5409], ["O", 0.7594, 0.2385, 0.5315], ["O", 0.7083, 0.1085, 0.5851], ["O", 0.7319, 0.2533, 0.882], ["Zr", 0.3712, 0.3659, 0.9084], ["Zr", 0.7098, 0.837, 0.6534], ["Ti", 0.8698, 0.9155, 0.9266], ["O", 0.5886, 0.5273, 0.7358], ["O", 0.6039, 0.1517, 0.8261], ["O", 0.5396, 0.2997, 0.5373], ["O", 0.3892, 0.3413, 0.9755], ["O", 0.9655, 0.5234, 0.7331], ["O", 0.3998, 0.8756, 0.9792], ["O", 0.3873, 0.6174, 0.8174], ["O", 0.7332, 0.4877, 0.8837], ["O", 0.4015, 0.3597, 0.6929], ["O", 0.9664, 0.779, 0.7468], ["Ti", 0.6097, 0.1693, 0.538], ["Zr", 0.4374, 0.7731, 0.8158], ["O", 0.8919, 0.6996, 0.5145], ["O", 0.6066, 0.7982, 0.7997], ["Zr", 0.9545, 0.9139, 0.6163], ["O", 0.5307, 0.4887, 0.6043], ["O", 0.2331, 0.2438, 0.6745], ["O", 0.3149, 0.4046, 0.8537], ["O", 0.688, 0.7877, 0.5195], ["O", 0.0897, 0.8273, 0.8409], ["O", 0.128, 0.317, 0.5182], ["O", 0.1153, 0.9545, 0.645], ["Ti", 0.3145, 0.722, 0.5596], ["O", 0.5804, 0.3976, 0.8241], ["O", 0.992, 0.7919, 0.5724], ["O", 0.9827, 0.2458, 0.7813], ["O", 0.7198, 0.7918, 0.7214], ["O", 0.2701, 0.7414, 0.9211], ["Ti", 0.866, 0.1606, 0.566], ["O", 0.7235, 0.5682, 0.9575], ["O", 0.5703, 0.9242, 0.6322], ["O", 0.0097, 0.1687, 0.8642], ["O", 0.4155, 0.763, 0.5084], ["O", 0.7163, 0.716, 0.8956], ["O", 0.2302, 0.014, 0.9366], ["O", 0.9349, 0.3728, 0.89], ["O", 0.0655, 0.2219, 0.9619], ["O", 0.9086, 0.4038, 0.4869], ["Ti", 0.9898, 0.3673, 0.5367], ["Ti", 0.4406, 0.4971, 0.7151], ["Zr", 0.1196, 0.1336, 0.9159], ["O", 0.9342, 0.2946, 0.5845], ["O", 0.3409, 0.8957, 0.8521], ["Zr", 0.314, 0.7316, 0.7225], ["O", 0.88, 0.6797, 0.8263], ["O", 0.5955, 0.1611, 0.9667], ["O", 0.6437, 0.1358, 0.4793], ["O", 0.1576, 0.6984, 0.6986], ["Ti", 0.5466, 0.7125, 0.5274], ["O", 0.2772, 0.1595, 0.5144], ["Ti", 0.6293, 0.1824, 0.7222], ["O", 0.9003, 0.9914, 0.5613], ["O", 0.0281, 0.1659, 0.6962], ["O", 0.1998, 0.1664, 0.7529]]}, "structure_after_r2scan": {"lattice_angstrom": [[11.782, 0.0, 0.0], [0.0, 11.782, 0.0], [0.0, 0.0, 32.04]], "sites_fractional": [["Ga", 0.9803, 0.9809, 0.4552], ["In", 0.2677, 0.2881, 0.467], ["Ga", 0.9875, 0.4961, 0.4495], ["In", 0.2166, 0.713, 0.4616], ["Ga", 0.5275, 0.0437, 0.4593], ["In", 0.7791, 0.2613, 0.4673], ["Ga", 0.485, 0.4936, 0.4595], ["In", 0.7671, 0.7651, 0.4565], ["As", 0.1169, 0.368, 0.4126], ["As", 0.3819, 0.1406, 0.4167], ["As", 0.1109, 0.8621, 0.4134], ["As", 0.3789, 0.6269, 0.4147], ["As", 0.6191, 0.3711, 0.4198], ["As", 0.8845, 0.1293, 0.4135], ["As", 0.6072, 0.8792, 0.417], ["As", 0.874, 0.6259, 0.4077], ["Ga", 0.0005, 0.2463, 0.3669], ["In", 0.2505, 0.0007, 0.3713], ["Ga", 0.9992, 0.7479, 0.3655], ["In", 0.2492, 0.4984, 0.3676], ["Ga", 0.5027, 0.2523, 0.3694], ["In", 0.7469, 0.0, 0.3693], ["Ga", 0.4978, 0.7527, 0.3688], ["In", 0.7384, 0.4916, 0.3675], ["As", 0.1151, 0.125, 0.3217], ["As", 0.385, 0.375, 0.3217], ["As", 0.1151, 0.625, 0.3217], ["As", 0.385, 0.875, 0.3217], ["As", 0.6151, 0.125, 0.3217], ["As", 0.885, 0.375, 0.3217], ["As", 0.6151, 0.625, 0.3217], ["As", 0.885, 0.875, 0.3217], ["Ga", 0.0, 0.0, 0.2758], ["In", 0.25, 0.25, 0.2758], ["Ga", 0.0, 0.5, 0.2758], ["In", 0.25, 0.75, 0.2758], ["Ga", 0.5, 0.0, 0.2758], ["In", 0.75, 0.25, 0.2758], ["Ga", 0.5, 0.5, 0.2758], ["In", 0.75, 0.75, 0.2758], ["As", 0.1151, 0.375, 0.2298], ["As", 0.385, 0.125, 0.2298], ["As", 0.1151, 0.875, 0.2298], ["As", 0.385, 0.625, 0.2298], ["As", 0.6151, 0.375, 0.2298], ["As", 0.885, 0.125, 0.2298], ["As", 0.6151, 0.875, 0.2298], ["As", 0.885, 0.625, 0.2298], ["Ga", 0.0, 0.25, 0.1839], ["In", 0.25, 0.0, 0.1839], ["Ga", 0.0, 0.75, 0.1839], ["In", 0.25, 0.5, 0.1839], ["Ga", 0.5, 0.25, 0.1839], ["In", 0.75, 0.0, 0.1839], ["Ga", 0.5, 0.75, 0.1839], ["In", 0.75, 0.5, 0.1839], ["As", 0.1151, 0.125, 0.1379], ["As", 0.385, 0.375, 0.1379], ["As", 0.1151, 0.625, 0.1379], ["As", 0.385, 0.875, 0.1379], ["As", 0.6151, 0.125, 0.1379], ["As", 0.885, 0.375, 0.1379], ["As", 0.6151, 0.625, 0.1379], ["As", 0.885, 0.875, 0.1379], ["Ga", 0.9999, 0.0001, 0.0893], ["In", 0.252, 0.2459, 0.0912], ["Ga", 0.0054, 0.5008, 0.0938], ["In", 0.2495, 0.7485, 0.0903], ["Ga", 0.5013, 0.9975, 0.0916], ["In", 0.7527, 0.2446, 0.0926], ["Ga", 0.5005, 0.4992, 0.0926], ["In", 0.7511, 0.7529, 0.0914], ["As", 0.122, 0.3818, 0.0471], ["As", 0.3866, 0.1186, 0.0445], ["As", 0.1195, 0.8767, 0.0423], ["As", 0.3866, 0.617, 0.0441], ["As", 0.606, 0.3625, 0.048], ["As", 0.8808, 0.129, 0.0404], ["As", 0.6201, 0.8805, 0.0431], ["As", 0.8968, 0.6293, 0.0495], ["Ga", 0.9873, 0.2825, 0.0022], ["In", 0.2768, 0.9763, 0.9962], ["Ga", 0.016, 0.7366, 0.9986], ["In", 0.2812, 0.4639, 0.9978], ["Ga", 0.497, 0.2412, 0.9965], ["In", 0.7059, 0.0471, 0.9964], ["Ga", 0.4907, 0.7576, 0.0024], ["In", 0.7686, 0.4775, 0.018], ["O", 0.5172, 0.2546, 0.8901], ["O", 0.612, 0.2752, 0.7497], ["O", 0.3723, 0.4154, 0.489], ["Ti", 0.9906, 0.3938, 0.7694], ["Ti", 0.8425, 0.8658, 0.7393], ["O", 0.4763, 0.7204, 0.746], ["Ti", 0.6835, 0.4141, 0.7712], ["Ti", 0.1986, 0.8871, 0.8183], ["O", 0.907, 0.0141, 0.7369], ["Ti", 0.5956, 0.068, 0.6254], ["O", 0.3416, 0.8573, 0.6822], ["Zr", 0.3543, 0.0658, 0.555], ["O", 0.7405, 0.5602, 0.7619], ["O", 0.3282, 0.5732, 0.5556], ["Ti", 0.3337, 0.0617, 0.871], ["Zr", 0.1108, 0.1262, 0.6403], ["O", 0.0047, 0.5197, 0.5544], ["O", 0.1741, 0.5785, 0.8598], ["Zr", 0.9885, 0.9926, 0.8481], ["O", 0.9978, 0.0005, 0.9164], ["O", 0.1047, 0.1166, 0.5774], ["O", 0.8734, 0.8747, 0.8734], ["O", 0.2827, 0.2004, 0.8971], ["Ti", 0.6255, 0.599, 0.922], ["O", 0.7801, 0.2028, 0.7007], ["O", 0.4865, 0.0436, 0.5166], ["O", 0.2563, 0.4791, 0.933], ["O", 0.9099, 0.8173, 0.9684], ["Ti", 0.0228, 0.6584, 0.5318], ["Zr", 0.2545, 0.505, 0.8088], ["Zr", 0.4151, 0.8227, 0.911], ["O", 0.5267, 0.7625, 0.8691], ["O", 0.4813, 0.1382, 0.5893], ["O", 0.5239, 0.6956, 0.95], ["Ti", 0.0438, 0.6387, 0.7338], ["Zr", 0.8759, 0.4853, 0.9227], ["O", 0.0767, 0.9837, 0.7905], ["O", 0.7007, 0.0285, 0.6684], ["O", 0.4662, 0.0094, 0.8997], ["O", 0.9215, 0.0906, 0.6281], ["O", 0.3167, 0.5455, 0.7456], ["O", 0.7953, 0.8823, 0.7935], ["Zr", 0.265, 0.8926, 0.6299], ["O", 0.6653, 0.9556, 0.8546], ["Ti", 0.8615, 0.0847, 0.6852], ["Ti", 0.0472, 0.1077, 0.7531], ["O", 0.8656, 0.9006, 0.4829], ["O", 0.8929, 0.3947, 0.9794], ["O", 0.681, 0.034, 0.75], ["O", 0.3186, 0.9065, 0.5682], ["O", 0.0764, 0.5999, 0.4785], ["O", 0.82, 0.3532, 0.789], ["O", 0.1792, 0.0135, 0.8576], ["O", 0.156, 0.3813, 0.7594], ["Zr", 0.3761, 0.233, 0.6411], ["O", 0.5333, 0.1722, 0.6657], ["O", 0.4853, 0.7224, 0.5798], ["O", 0.5444, 0.5638, 0.5079], ["O", 0.9951, 0.5956, 0.9022], ["Ti", 0.1769, 0.6097, 0.9183], ["Zr", 0.8904, 0.2649, 0.8443], ["O", 0.3465, 0.3282, 0.593], ["Ti", 0.4799, 0.1975, 0.7854], ["Zr", 0.7267, 0.7805, 0.8475], ["Ti", 0.0995, 0.1518, 0.5232], ["O", 0.8637, 0.8949, 0.6716], ["O", 0.7816, 0.8317, 0.5988], ["O", 0.0927, 0.033, 0.4889], ["Ti", 0.2549, 0.285, 0.7328], ["O", 0.2513, 0.7353, 0.6103], ["Ti", 0.6265, 0.3721, 0.8727], ["O", 0.3716, 0.3089, 0.7693], ["O", 0.4037, 0.6067, 0.673], ["O", 0.7445, 0.0072, 0.9335], ["O", 0.942, 0.1866, 0.5168], ["O", 0.1127, 0.6199, 0.7837], ["Ti", 0.502, 0.6268, 0.626], ["Zr", 0.6161, 0.1027, 0.8928], ["O", 0.2894, 0.0786, 0.6236], ["O", 0.6249, 0.6823, 0.6509], ["O", 0.523, 0.4704, 0.9031], ["O", 0.1143, 0.6444, 0.9707], ["O", 0.2834, 0.8128, 0.776], ["O", 0.4771, 0.1091, 0.7432], ["Zr", 0.4266, 0.4323, 0.5537], ["O", 0.1745, 0.7369, 0.5253], ["Ti", 0.6339, 0.6635, 0.7465], ["Ti", 0.7153, 0.0309, 0.8061], ["O", 0.8508, 0.0903, 0.8266], ["O", 0.3832, 0.1168, 0.8241], ["Zr", 0.0108, 0.6351, 0.8388], ["O", 0.9989, 0.4528, 0.8196], ["Ti", 0.8379, 0.8356, 0.5385], ["O", 0.7487, 0.2443, 0.5323], ["O", 0.6979, 0.1095, 0.5844], ["O", 0.7339, 0.2453, 0.8771], ["Zr", 0.375, 0.3561, 0.9039], ["Zr", 0.6928, 0.841, 0.6524], ["Ti", 0.8744, 0.9148, 0.928], ["O", 0.5638, 0.5057, 0.733], ["O", 0.6063, 0.1382, 0.8225], ["O", 0.5306, 0.3004, 0.5334], ["O", 0.3927, 0.3353, 0.9713], ["O", 0.9726, 0.4992, 0.7284], ["O", 0.4037, 0.8653, 0.975], ["O", 0.3785, 0.6153, 0.8208], ["O", 0.7354, 0.4793, 0.8856], ["O", 0.3807, 0.3525, 0.6898], ["O", 0.9483, 0.7592, 0.7427], ["Ti", 0.6022, 0.171, 0.5365], ["Zr", 0.444, 0.7573, 0.8109], ["O", 0.8821, 0.6955, 0.5115], ["O", 0.622, 0.7223, 0.7999], ["Zr", 0.9401, 0.9141, 0.6133], ["O", 0.5261, 0.4946, 0.602], ["O", 0.217, 0.236, 0.6709], ["O", 0.3142, 0.3957, 0.8492], ["O", 0.6821, 0.7878, 0.5179], ["O", 0.0843, 0.8081, 0.8406], ["O", 0.1138, 0.3194, 0.5177], ["O", 0.1032, 0.9485, 0.6409], ["Ti", 0.3064, 0.7245, 0.5571], ["O", 0.5988, 0.4052, 0.8183], ["O", 0.9816, 0.7919, 0.5689], ["O", 0.993, 0.2292, 0.7809], ["O", 0.7109, 0.7856, 0.7181], ["O", 0.2825, 0.7209, 0.9147], ["Ti", 0.8562, 0.1613, 0.5656], ["O", 0.7208, 0.5444, 0.961], ["O", 0.5564, 0.921, 0.626], ["O", 0.0204, 0.1623, 0.8647], ["O", 0.4098, 0.7627, 0.5054], ["O", 0.7237, 0.704, 0.903], ["O", 0.2372, 0.0083, 0.9355], ["O", 0.9333, 0.3561, 0.8936], ["O", 0.0781, 0.2139, 0.9646], ["O", 0.8998, 0.4041, 0.4858], ["Ti", 0.9777, 0.3708, 0.5366], ["Ti", 0.4226, 0.4895, 0.7116], ["Zr", 0.1268, 0.1298, 0.9169], ["O", 0.9253, 0.2933, 0.5839], ["O", 0.3408, 0.8766, 0.8502], ["Zr", 0.3157, 0.7277, 0.719], ["O", 0.8533, 0.674, 0.831], ["O", 0.5953, 0.1558, 0.9636], ["O", 0.6441, 0.134, 0.4789], ["O", 0.1558, 0.685, 0.7008], ["Ti", 0.5397, 0.7128, 0.5257], ["O", 0.2667, 0.1628, 0.5154], ["Ti", 0.6286, 0.1484, 0.7154], ["O", 0.8843, 0.9883, 0.5588], ["O", 0.0189, 0.1429, 0.6952], ["O", 0.1968, 0.1488, 0.7478]]}, "definitions": "The barrier for holes is the channel's valence edge less the insulator's, and that for electrons is the insulator's conduction edge less the channel's. By our own rule, the glass's valence edge passes over one filled level for every 20 anions, which in oxides usually puts it 0.2 to 0.7 eV under the highest, and with nitrogen can put it further. Its conduction edge passes over up to as many empty levels that are spread over fewer than ten atoms.", "run_times": ["r²SCAN and HSE06 on the channel's crystal in our DFT code (8 atoms): 279 s on 16 vCPUs (AMD EPYC).", "melt, quench and vibrations of the glass with PET-MAD, 6 runs (105 atoms): 2,243 to 2,755 s each on 4 vCPUs (AMD EPYC).", "r²SCAN relaxation of the glass in our DFT code, 6 runs (105 atoms): 144 to 437 s each on 16 vCPUs (AMD EPYC, Intel Xeon).", "levels of the glass in our DFT code, once with HSE06 and twice with dielectric-dependent PBE0, 6 runs (105 atoms): 324 to 544 s each on 16 vCPUs (AMD EPYC, Intel Xeon).", "melt and quench of the insulator on the channel with PET-MAD, 10 runs (241 atoms): 635 to 1,289 s each on 16 vCPUs (AMD EPYC, Intel Xeon).", "r²SCAN relaxation of the stack in our DFT code, 10 runs (241 atoms): 327 to 1,327 s each on 16 vCPUs (AMD EPYC, Intel Xeon)."]}